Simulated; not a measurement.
{"film": "amorphous In–Zn oxide (In:Zn = 5:1)", "defect": "one H in an oxygen vacancy", "series": "Single H atoms in oxygen vacancies in amorphous In–Zn oxide (In:Zn = 5:1), from site to site", "method": "Plane-wave PAW DFT in our DFT code, at the one k-point (¼, ¼, ¼) and at the film's own fixed lattice. r²SCAN found the structures, with the middle of a smooth cutoff at 330 eV in the searches and then at 540 eV. HSE06, DD-PBE0 and HISS are single points at those structures, at 510 eV. DD-PBE0 has 1/ε∞ = 0.244 of exact exchange, by the film's calculated ε∞, and HISS is a double range-separated hybrid. An even number of electrons was relaxed without spin, and then tested for a lower magnetic state in r²SCAN, but in the hybrids only at saddles with a narrow gap. \"HSE06, relaxed\" is no single point, but has each structure converged again in HSE06. At each charge DFT relaxed starting structures about the site, and for a full shell that stayed there a learned potential proposed more. The lowest form at the site was taken, which needn't be the lowest in the cell. Where hops were searched, it then settled, step by step, into any lower minimum that it reaches with its electrons kept, either over less than 0.2 eV or, if that minimum is no hop away, by a way no higher than its lowest hop. Values are for the settled form unless they say otherwise. Only forms with the H on metal were searched, and a hydroxyl beside trapped electrons may lie lower. Further electrons count as the defect's if a metal within 4.2 Å of the H has a good share of them, so their trap may be a new bond beside it. Some starts at −1 moved metals or an O by 1 to 3 Å to make room for one, and how fast such a form arises is unknown. The learned potential followed up only the first round of those starts, and only where that gave a new or lower form. A formation energy has the Fermi level at the conduction edge, counts O from ½O₂ and H from ½H₂ at rest, and has Kumagai and Oba's correction for a charge's images. A level (q/q′) is the Fermi level at which those charges tie. Levels are counted from the same method's conduction edge in the perfect cell, with its atoms at rest, so a negative one is in the gap and a positive one in the band. That edge is at Γ, from a 2×2×2 mesh. Electrons that spread over more than a quarter of the atoms are the band's, and give no value. Atoms' shares and charges, lengths and harmonic wavenumbers are r²SCAN's. A free energy adds the ideal gas and three modes for each atom that comes or goes, and no other change in the film's vibrations or edges. To see whether the glass itself had relaxed, each full shell's form was undone, with any missing O put back in the best of up to 25 holes. A form one hop away wasn't, and may include such a gain. It's the end of one of the lowest few hops, and others may end lower. In, Ga and Zn count as bonded to O within 2.65, 2.35 and 2.5 Å, and to H within 2.45, 2.2 and 2.25. A bond to O is broken or made if it passes that by 0.15 Å on both sides. Coordinates are in Å from the O, the vacant site, the H or the middle of two H.", "film's_making": "The film is modelled by 7 cubic, periodic and stoichiometric cells of 174 atoms, with no surface and no hydrogen of their own. A learned potential cooled each from a melt, at 30 K/ps from 1,900 to 700 K, at no pressure. Most compositions were cooled more slowly, but those like this one then tend to crystallise. 1 more of this film's cells was dropped for beginning to crystallise. r²SCAN relaxed the cells to zero pressure, though a cube keeps a shear stress of about 1 GPa, and aged them: it put a vacancy (neutral, and +2) or a proton at each O, or a hydride beside each metal atom, relaxed, undid that and relaxed again, and kept any form that was over 0.04 eV lower with no O–O or metal–metal bond. A wider search can still find lower ones. A sputtered or ALD film isn't made so, and its structure may differ.", "known_errors": "At 34 sites r²SCAN's search was repeated with twice the effort and another seed. Of their 60 forms, 49 kept their energy within 0.05 eV. Seven came out lower, by up to 0.4 eV (about 30% of r²SCAN's gap), and four higher, by up to 0.75. Forms in five compositions were relaxed again in cells eight times as large, in r²SCAN at the lower cutoff and with no new search. Some bare vacancies then gave their electrons to the band, and fell by 0.4 to 1.5 eV (30% of r²SCAN's gap or more), so the small cell can hold forms that a film wouldn't. They were all three neutral ones whose filled level lay within 0.3 eV of the conduction edge, three of 13 from there to 0.7, and seven of nine at +1 within 0.6, but none of 13 deeper forms. With electrons kept at the defect, 39 levels moved by 0.05 eV (root mean square; 4% of that gap), and 81 formation energies by 0.06, but 20 others, in which more than five atoms move over 0.5 Å, by 0.18 (15%). At the same structures, 16 r²SCAN levels differed in VASP by 0.04 eV, and 40 formation energies by 0.07 (root mean squares; 3 and 5% of the gap). From each method's conduction edge, 29 levels lay on average 0.57 eV higher in r²SCAN than in the RPA with G₀W₀'s edge, and 0.40 higher in HSE06 (19 and 14% of G₀W₀'s gap). DD-PBE0's and HISS's differed from the RPA's by 2 and 5% of it (root mean squares), though their gaps are 17% wider. Those tests were made before starts that rearrange the film were added at −1. With about twice the starts, that form's energy then stayed within 0.05 eV at 11 of 16 sites, fell at two, by up to 0.7 eV (about half of r²SCAN's gap), and rose at three, by up to 0.5. In cells eight times as large, 20 forms with two electrons trapped beside one H were relaxed again too. Five of the nine whose filled level lay over r²SCAN's conduction edge or within 0.3 eV of it gave them to the band, but none of 11 deeper ones. With their electrons kept, their levels moved by 0.05 eV (root mean square; 3% of r²SCAN's gap). ", "lab_check": "We found no measured thermodynamic level or formation energy of this defect in an amorphous film, so those and their trends with composition are unchecked. In crystalline ZnO, r²SCAN makes H on an O site a shallow donor, as is observed. Five of hydrogen's harmonic wavenumbers in crystalline ZnO and In₂O₃ were 5.3% from measured ones in r²SCAN (root mean square, with the stretches' anharmonicity taken out), which just misses our bar of 5%. This defect's two were 8% low and 5% high. HSE06's gap of amorphous InGaZnO₄ is 21% under measured ones, and DD-PBE0's and HISS's are 8 to 9% over.", "cell": {"atoms": "In60 Zn12 O102", "side_Å": 13.24, "film's_density_g/cm³": 6.63}, "site": "cell 5, site 143 (In2Zn2), an O that was chosen at random, apart from its cell's others", "that_O_in_the_perfect_film": {"its_metals_(and_how_many_O_each_has)": "Zn at 1.97 Å (4 O), Zn at 2.01 Å (4 O), In at 2.16 Å (5 O), In at 2.18 Å (6 O)", "Bader_charge_e": -1.29, "electron's_potential_energy_over_the_mean_at_O_eV": -0.07, "atoms_within_3.5_Å_xyz": "O 0.00 0.00 0.00; Zn 1.49 0.85 0.96; Zn -0.54 1.19 -1.53; In -1.31 -1.22 1.22; In 0.95 -1.58 -1.16; O 0.30 -0.01 -2.77; O -0.51 -2.78 0.03; O 0.64 2.17 2.06; O -0.31 -0.74 2.97; O 2.82 -0.66 -1.27; O -2.44 1.69 -1.44; O 2.64 -0.51 1.92; O -2.30 -1.50 -1.95; O 2.75 1.97 -0.31; O -3.31 -0.30 1.06"}, "cell's_gap_eV": {"r²SCAN": 0.74, "HSE06": 1.79, "DD-PBE0": 2.41, "HISS": 2.68, "HSE06, relaxed": 1.85}, "calculated_static_permittivity_in_the_correction": 15.4, "charges": [{"charge": "+1", "starting_structures": "28", "hydrogen_is": "H on metal", "hydrogen": [{"nearest_O_Å": 2.692, "its_metals": "Zn at 1.73 Å (3 O), In at 2.13 Å (5 O), In at 2.28 Å (4 O)", "Bader_charge_e": -0.5}], "from_the_chosen_site_Å": 0.26, "film's_change": {"furthest_move": "Zn by 0.71 Å", "move_over_0.5_Å": "1 Zn", "bonds_made": "1 Zn–O"}, "atoms_within_3.5_Å_xyz": "H 0.00 0.00 0.00; Zn 1.28 0.90 0.76; In 0.78 -1.51 -1.29; In -1.57 -1.18 1.16; O -0.70 -2.60 -0.09; O 0.13 0.02 -2.83; O 0.37 2.22 1.83; Zn -0.80 1.54 -2.33; O -0.50 -0.62 2.80; O 2.61 -0.54 -1.34; O 2.42 -0.42 1.77; O 2.52 2.07 -0.44", "H's_wavenumbers_cm⁻¹": [1218, 788, 706], "formation_energy_eV": {"r²SCAN": 2.78, "HSE06": 2.77, "DD-PBE0": 3.05, "HISS": 3.41, "HSE06, relaxed": 2.81}, "of_which_the_images'_correction_in_r²SCAN_eV": 0.08, "a_lower_form_one_hop_away": {"hop": "from H on metal to a hydroxyl", "barrier_in_r²SCAN_eV": 1.99, "formation_energy_eV": {"r²SCAN": 2.66, "HSE06": 2.52, "DD-PBE0": 2.81, "HISS": 3.3, "HSE06, relaxed": 2.59}}, "to_add_for_a_free_energy_eV": {"note": "Those two gases can't be in equilibrium together. In H₂, water sets a far lower potential for O, which wasn't calculated."}}, {"charge": "0", "starting_structures": "3, of which 3 gave electrons to the conduction band", "no_form": "r²SCAN found none here, and the hybrids weren't tried."}, {"charge": "−1", "starting_structures": "104, of which 91 gave electrons to the conduction band, 1 went to another place or bonding and 1 trapped their charge elsewhere in the film", "hydrogen_is": "H on metal", "hydrogen": [{"nearest_O_Å": 2.771, "its_metals": "Zn at 1.79 Å (4 O), In at 1.97 Å (4 O)", "Bader_charge_e": -0.48}], "trapped_electrons": {"of_the_highest_filled_level": "In with 3 O has 18% (and gains 0.68 e), Zn with 3 O has 17% (and gains 0.44 e)", "closest_of_those_metals": "In–Zn at 2.60 Å, against 3.38 in the perfect film"}, "from_the_chosen_site_Å": 0.16, "film's_change": {"furthest_move": "O by 1.92 Å", "move_over_0.5_Å": "6 O, 1 Zn and 1 In", "bonds_broken": "3 In–O and 1 Zn–O", "bonds_made": "5 In–O and 2 Zn–O"}, "atoms_within_3.5_Å_xyz": "H 0.00 0.00 0.00; Zn 1.51 0.75 0.61; In -1.24 -1.30 0.80; In 1.34 -1.90 -1.49; O 0.55 2.07 1.76; O 2.64 -0.40 -0.79; O -0.09 -2.79 -0.17; O -0.43 -0.76 2.70; O -2.32 -1.49 -1.07; Zn -0.78 1.30 -2.61; O 2.67 -0.55 1.87; O 2.64 2.14 -0.36; O -2.54 1.72 -1.66", "H's_wavenumbers_cm⁻¹": [1225, 802, 626], "trapped_electrons'_Kohn–Sham_level_eV": {"r²SCAN": -0.23, "HSE06": -0.81, "DD-PBE0": -1.42, "HISS": -1.36, "HSE06, relaxed": -0.95}, "formation_energy_eV": {"r²SCAN": 5.99, "HSE06": 5.71, "DD-PBE0": 5.44, "HISS": 5.77, "HSE06, relaxed": 5.64}, "of_which_the_images'_correction_in_r²SCAN_eV": 0.08, "to_add_for_a_free_energy_eV": {"note": "Those two gases can't be in equilibrium together. In H₂, water sets a far lower potential for O, which wasn't calculated."}}], "level_(+1/−1)_from_the_conduction_edge_eV": {"r²SCAN": 1.6, "HSE06": 1.47, "DD-PBE0": 1.2, "HISS": 1.18, "HSE06, relaxed": 1.41}, "that_level_with_the_lower_forms_one_hop_away_eV": {"r²SCAN": 1.67, "HSE06": 1.6, "DD-PBE0": 1.31, "HISS": 1.23, "HSE06, relaxed": 1.52}, "stable_charge_at_the_conduction_edge,_before_any_hop": {"r²SCAN": "+1", "HSE06": "+1", "DD-PBE0": "+1", "HISS": "+1", "HSE06, relaxed": "+1"}, "those_methods_agree_on_it": true, "formation_energy_of_this_site's_vacancy_with_no_H,_before_any_settling_elsewhere,_by_charge_eV": {"+2": {"r²SCAN": 2.61, "HSE06": 2.73, "DD-PBE0": 3.29, "HISS": 3.84, "HSE06, relaxed": 2.79}, "0": {"r²SCAN": 4.13, "HSE06": 4.01, "DD-PBE0": 4.01, "HISS": 4.63, "HSE06, relaxed": 4.01}}, "energy_of_filling_it_from_H₂,_for_each_H,_with_electrons_at_the_conduction_edge_eV": {"from charge 0 to +1": {"r²SCAN": -1.34, "HSE06": -1.24, "DD-PBE0": -0.97, "HISS": -1.23, "HSE06, relaxed": -1.2}, "from charge +2 to +1": {"r²SCAN": 0.18, "HSE06": 0.04, "DD-PBE0": -0.25, "HISS": -0.43, "HSE06, relaxed": 0.02}}, "notes": ["At charge −1, in r²SCAN, the highest filled level lies over the conduction edge or within 0.3 eV of it, so in a larger cell the band may take its electrons.", "At charge −1, a start whose charge was trapped further off, and so doesn't count as this defect's, lay 0.4 eV lower in the search.", "At charge −1, a start in which the vacancy or its H went to another place or bonding lay 1.2 eV lower in the search."], "note_on_the_runs": "A run of rough relaxations has up to four, with the time of all and the steps of the longest.", "run_times": ["rough r²SCAN relaxations of a search, in our DFT code, 14 runs (174 atoms): 81 to 454 s each on 8 vCPUs (AMD EPYC, Intel Xeon).", "relaxations with a learned potential, and not DFT (174 atoms): 8 s on one shared H100.", "rough r²SCAN relaxations of a search, in our DFT code, 41 runs (174 atoms): 300 to 2,025 s each on 4 vCPUs (AMD EPYC, AMD EPYC 9755, Intel Xeon).", "r²SCAN relaxation and single point, in our DFT code, 3 runs (174 atoms): 247 to 409 s each on 8 vCPUs (AMD EPYC, AMD EPYC 9755).", "single points in HSE06, DD-PBE0, HISS, with the search for lower states, in our DFT code, 2 runs (174 atoms): 38 to 54 s each on one H200.", "HSE06 relaxation and single point, in our DFT code, 2 runs (174 atoms): 20 to 22 s each on one H200.", "r²SCAN force constants by finite differences, in our DFT code, 3 runs (174 atoms): 167 to 372 s each on 8 vCPUs (AMD EPYC, AMD EPYC 9755).", "single points in HSE06, DD-PBE0, HISS, with the search for lower states, in our DFT code (174 atoms): 40 s on one H100.", "HSE06 relaxation and single point, in our DFT code (174 atoms): 26 s on one H100.", "the molecule O₂ in each method, in our DFT code (2 atoms): 76 s on one H200.", "the molecule H₂ in each method, in our DFT code (2 atoms): 63 s on one H200.", "single points in r²SCAN, HSE06, DD-PBE0, HISS, with the search for lower states, in our DFT code (174 atoms): 153 s on one H200.", "single points in HSE06, with the search for lower states, in our DFT code (174 atoms): 43 s on one H200."]}